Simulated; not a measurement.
{"formula": "LiTlFeCl5", "space_group": "C2/c", "property": "band gap", "method": {"name": "HSE06, without phonons or spin–orbit coupling, but for the values that name the coupling", "program": "dft", "known_error": "In our tests on 44 magnetic insulators of 3d metals, HSE06 missed the measured gap, mostly an edge of absorption, by 0.7 eV on average, and was usually too wide."}, "notes": ["Whether the gap is direct is judged in the zone of the magnetic cell, which is twice as large as the crystal's primitive cell and folds its bands.", "Excitations within a partly filled d shell can absorb light far below this gap.", "That is with the moments along c, and is only an estimate, since a magnet's band edges may be other states in the two methods.", "The remaining notes are on the crystal's structure and ground state.", "r²SCAN+U+rVV10 can choose the wrong magnetic order, or give one to a crystal that really has none."], "structure": {"cell": {"a": 8.917, "b": 11.572, "c": 8.653, "beta": 110.11}, "sites": [["Li", "4a", 0, 0, 0], ["Tl", "4e", 0, 0.3213, 0.25], ["Fe", "4e", 0, 0.6775, 0.25], ["Cl", "4e", 0, 0.0674, 0.25], ["Cl", "8f", 0.1226, 0.2107, 0.6227], ["Cl", "8f", 0.1721, 0.4274, 0.9437]], "relaxed_in": "r²SCAN+U+rVV10 (U = 2.5 eV on Fe)", "starting_structure": "a calculated one from the Alexandria database"}, "values": {"band_gap_eV": 2.69, "gap_type": "direct", "least_direct_gap_eV": 2.69, "band_gap_with_spin_orbit_eV": 2.67, "sizes_of_the_largest_moments_within_atomic_spheres_μB": {"Fe": 3.93, "Cl": 0.15}}, "ground_state": {"method": "r²SCAN+U+rVV10", "program": "dft", "energy_above_hull_meV_per_atom": 44, "band_gap_eV": 2.0, "band_gap_with_spin_orbit_eV": 1.98, "magnetic_order": "antiferromagnetic"}, "notes_on_the_results": {"notes": ["The gap with spin–orbit coupling is HSE06's, less the 0.02 eV that the coupling takes from the gap in r²SCAN+U+rVV10 on this structure."]}, "run_times": {"this_property": ["HSE06 single point with band energies (32 atoms, 12 k-points, bands at 7 k-points, spin-polarised): 2.0 min on 32 vCPUs (Intel Xeon)."]}}